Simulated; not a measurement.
{"series": "A film of a wurtzite-type crystal (0001), 8 cation planes thick, at the polar bulk's lattice, between N-ended TiN(111) electrodes", "what_changes": "the film", "about": "These values are gathered from the members' own records, and the series may have further members that aren't given here. A pair of members is compared in the methods that have both. The methods disagree on it if two put it in opposite orders, each by more than any stated margin, and it's otherwise too close to tell if one is within that margin. Signs are counted likewise. A percentage is null where the mean size is within the margin. Agreement between methods doesn't show that they're right.", "quantities": [{"quantity": "the electron barrier at the top electrode, with the polarisation pointing towards it, with HSE06's band edges, in eV", "methods_and_checks": ["Each is a shorted, periodic stack at 0 K, relaxed in r²SCAN+rVV10 in VASP from one domain, with interfaces that the learned potential PET-MAD proposed. The other methods are single points on that structure. The electrodes are strained onto the film, by amounts and in cells that can differ between members. An alloy is one ordered arrangement. A stack with an electrode of pure Fe, Co or Ni has collinear spin, and any other has no spin, even if it's magnetic. A barrier is the distance from the Fermi level to the film's band edge, extrapolated to its outermost cations along the straight line of the electrostatic potential at its middle's atoms, whose slope is the field. In a polar (001) fluorite that line is fitted with a tail from each face, which falls to 31% a plane, so its field is the one that the middle would have without the faces' distortions. The values with HSE06's edges are r²SCAN+rVV10's, moved by HSE06's shift of the edge in the film's bulk, so for one bulk their changes are r²SCAN+rVV10's own. These ideal interfaces miss our marks against measured ones, which are rough, oxidised and full of defects. Our 52 barriers with HSE06's edges are a mean of 0.6 eV (28%) off, counting three that we couldn't calculate as wholly wrong, and their changes between electrodes 0.47 eV (94%), with 71% of signs right. In GaN the Fermi level always came out too near the valence band, by up to 1.2 eV. In our own tests, HSE06 in the whole stack differed from its edges alone by a mean of 0.15 eV, and by up to 0.7 (25%). An electrode twice as thick moved two stacks' barriers by up to 0.07 eV (3%), and Quantum ESPRESSO matched VASP's PBEsol barriers to a mean of 0.01 eV (under 1%). Faces of nearly the same energy can have very different barriers, and the search can miss a lower one. Between HfO₂, Hf₀.₅Zr₀.₅O₂ and ZrO₂ on one electrode, beyond the usual shift between those films, 30% of the barriers differed by over 0.25 eV (14% of their mean), and the worst by 2.5 eV, which can reverse the change on switching. So such a difference may come from the face that was found, and not from the film or electrode."], "members": [{"member": "AlN", "note": "Its cell has 8 Å², with an electrode strained by up to 4%. It has doubts on a distorted electrode and the k-mesh.", "HSE06's edges on r²SCAN+rVV10's line-up": 3.23}, {"member": "Al₀.₆₇Sc₀.₃₃N", "note": "Its cell has 28 Å², with an electrode strained by up to 6%.", "HSE06's edges on r²SCAN+rVV10's line-up": 2.86}, {"member": "Al₀.₈₆B₀.₁₄N", "note": "Its cell has 56 Å², with an electrode strained by up to 2%. It has doubts on a distorted electrode. ", "HSE06's edges on r²SCAN+rVV10's line-up": 3.71}, {"member": "GaN", "note": "Its cell has 9 Å², with an electrode strained by up to 7%. It has doubts on a distorted electrode and the k-mesh.", "HSE06's edges on r²SCAN+rVV10's line-up": 1.35}, {"member": "Ga₀.₆₇Sc₀.₃₃N", "note": "Its cell has 28 Å², with an electrode strained by up to 4%.", "HSE06's edges on r²SCAN+rVV10's line-up": 2.58}, {"member": "ZnO", "note": "Its cell has 63 Å², with an electrode strained by up to 5%. The film is reconstructed at the face that the polarisation points away from, which can move a barrier by several tenths of an eV. It has doubts on a distorted electrode and a band edge that may pin a lower method. ", "HSE06's edges on r²SCAN+rVV10's line-up": 0.87}, {"member": "Zn₀.₆₇Mg₀.₃₃O", "note": "Its cell has 27 Å², with an electrode strained by up to 6%. It has doubts on a distorted electrode and carriers that may spill into the film in r²SCAN+rVV10.", "HSE06's edges on r²SCAN+rVV10's line-up": 1.48}]}, {"quantity": "the electron barrier at the top electrode, with the polarisation pointing towards it, in eV", "methods_and_checks": ["Each is a shorted, periodic stack at 0 K, relaxed in r²SCAN+rVV10 in VASP from one domain, with interfaces that the learned potential PET-MAD proposed. The other methods are single points on that structure. The electrodes are strained onto the film, by amounts and in cells that can differ between members. An alloy is one ordered arrangement. A stack with an electrode of pure Fe, Co or Ni has collinear spin, and any other has no spin, even if it's magnetic. A barrier is the distance from the Fermi level to the film's band edge, extrapolated to its outermost cations along the straight line of the electrostatic potential at its middle's atoms, whose slope is the field. In a polar (001) fluorite that line is fitted with a tail from each face, which falls to 31% a plane, so its field is the one that the middle would have without the faces' distortions. These ideal interfaces miss our marks against measured ones, which are rough, oxidised and full of defects. Our 52 barriers with HSE06's edges are a mean of 0.6 eV (28%) off, counting three that we couldn't calculate as wholly wrong, and their changes between electrodes 0.47 eV (94%), with 71% of signs right. In GaN the Fermi level always came out too near the valence band, by up to 1.2 eV. In our own tests, HSE06 in the whole stack differed from its edges alone by a mean of 0.15 eV, and by up to 0.7 (25%). An electrode twice as thick moved two stacks' barriers by up to 0.07 eV (3%), and Quantum ESPRESSO matched VASP's PBEsol barriers to a mean of 0.01 eV (under 1%). Faces of nearly the same energy can have very different barriers, and the search can miss a lower one. Between HfO₂, Hf₀.₅Zr₀.₅O₂ and ZrO₂ on one electrode, beyond the usual shift between those films, 30% of the barriers differed by over 0.25 eV (14% of their mean), and the worst by 2.5 eV, which can reverse the change on switching. So such a difference may come from the face that was found, and not from the film or electrode."], "members": [{"member": "AlN", "note": "Its cell has 8 Å², with an electrode strained by up to 4%. It has doubts on a distorted electrode and the k-mesh.", "r²SCAN+rVV10": 3.14, "PBEsol": 2.74, "LDA": 2.87, "RPBE": 2.78, "TASK": 3.9}, {"member": "Al₀.₆₇Sc₀.₃₃N", "note": "Its cell has 28 Å², with an electrode strained by up to 6%.", "r²SCAN+rVV10": 2.52, "PBEsol": 2.13, "LDA": 2.1, "RPBE": 2.25, "TASK": 3.09}, {"member": "Al₀.₈₆B₀.₁₄N", "note": "Its cell has 56 Å², with an electrode strained by up to 2%. It has doubts on a distorted electrode. ", "r²SCAN+rVV10": 3.59, "PBEsol": 3.14, "LDA": 3.26, "RPBE": 3.19, "TASK": 4.43}, {"member": "GaN", "note": "Its cell has 9 Å², with an electrode strained by up to 7%. It has doubts on a distorted electrode and the k-mesh.", "r²SCAN+rVV10": 0.98, "PBEsol": 0.81, "LDA": 0.89, "RPBE": 0.85}, {"member": "Ga₀.₆₇Sc₀.₃₃N", "note": "Its cell has 28 Å², with an electrode strained by up to 4%.", "r²SCAN+rVV10": 2.25, "PBEsol": 1.93, "LDA": 1.99, "RPBE": 2.04}, {"member": "ZnO", "note": "Its cell has 63 Å², with an electrode strained by up to 5%. The film is reconstructed at the face that the polarisation points away from, which can move a barrier by several tenths of an eV. It has doubts on a distorted electrode and a band edge that may pin a lower method. ", "r²SCAN+rVV10": 0.42, "PBEsol": 0.04, "LDA": 0.06, "RPBE": 0.23}, {"member": "Zn₀.₆₇Mg₀.₃₃O", "note": "Its cell has 27 Å², with an electrode strained by up to 6%. It has doubts on a distorted electrode and carriers that may spill into the film in r²SCAN+rVV10.", "r²SCAN+rVV10": 1.09, "PBEsol": 0.67, "LDA": 0.68, "RPBE": 0.88}], "agreement": {"margin": 0.05, "all methods": {"on_each_member's_sign": {"agree": 6, "disagree": 0, "too_close_to_tell": 1}, "on_each_pair's_order": {"agree": 20, "disagree": 1}}, "PBEsol against r²SCAN+rVV10": {"on_each_member's_sign": {"agree": 6, "disagree": 0, "too_close_to_tell": 1}, "on_each_pair's_order": {"agree": 20, "disagree": 1}, "mean_difference": -0.361, "mean_absolute_difference_as_percent_of_the_mean_size": 18.1, "mean_absolute_difference_in_changes_between_members_as_percent_of_their_mean_size": 6.9}, "LDA against r²SCAN+rVV10": {"on_each_member's_sign": {"agree": 7, "disagree": 0}, "on_each_pair's_order": {"agree": 20, "disagree": 1}, "mean_difference": -0.306, "mean_absolute_difference_as_percent_of_the_mean_size": 15.3, "mean_absolute_difference_in_changes_between_members_as_percent_of_their_mean_size": 9.0}, "RPBE against r²SCAN+rVV10": {"on_each_member's_sign": {"agree": 7, "disagree": 0}, "on_each_pair's_order": {"agree": 20, "disagree": 0, "too_close_to_tell": 1}, "mean_difference": -0.253, "mean_absolute_difference_as_percent_of_the_mean_size": 12.7, "mean_absolute_difference_in_changes_between_members_as_percent_of_their_mean_size": 7.9}, "TASK against r²SCAN+rVV10": {"on_each_member's_sign": {"agree": 3, "disagree": 0}, "on_each_pair's_order": {"agree": 3, "disagree": 0}, "mean_difference": 0.723, "mean_absolute_difference_as_percent_of_the_mean_size": 23.5, "mean_absolute_difference_in_changes_between_members_as_percent_of_their_mean_size": 25.2}}}, {"quantity": "the electron barrier at the top electrode, with the polarisation pointing away from it, with HSE06's band edges, in eV", "methods_and_checks": ["Each is a shorted, periodic stack at 0 K, relaxed in r²SCAN+rVV10 in VASP from one domain, with interfaces that the learned potential PET-MAD proposed. The other methods are single points on that structure. The electrodes are strained onto the film, by amounts and in cells that can differ between members. An alloy is one ordered arrangement. A stack with an electrode of pure Fe, Co or Ni has collinear spin, and any other has no spin, even if it's magnetic. A barrier is the distance from the Fermi level to the film's band edge, extrapolated to its outermost cations along the straight line of the electrostatic potential at its middle's atoms, whose slope is the field. In a polar (001) fluorite that line is fitted with a tail from each face, which falls to 31% a plane, so its field is the one that the middle would have without the faces' distortions. The values with HSE06's edges are r²SCAN+rVV10's, moved by HSE06's shift of the edge in the film's bulk, so for one bulk their changes are r²SCAN+rVV10's own. These ideal interfaces miss our marks against measured ones, which are rough, oxidised and full of defects. Our 52 barriers with HSE06's edges are a mean of 0.6 eV (28%) off, counting three that we couldn't calculate as wholly wrong, and their changes between electrodes 0.47 eV (94%), with 71% of signs right. In GaN the Fermi level always came out too near the valence band, by up to 1.2 eV. In our own tests, HSE06 in the whole stack differed from its edges alone by a mean of 0.15 eV, and by up to 0.7 (25%). An electrode twice as thick moved two stacks' barriers by up to 0.07 eV (3%), and Quantum ESPRESSO matched VASP's PBEsol barriers to a mean of 0.01 eV (under 1%). Faces of nearly the same energy can have very different barriers, and the search can miss a lower one. Between HfO₂, Hf₀.₅Zr₀.₅O₂ and ZrO₂ on one electrode, beyond the usual shift between those films, 30% of the barriers differed by over 0.25 eV (14% of their mean), and the worst by 2.5 eV, which can reverse the change on switching. So such a difference may come from the face that was found, and not from the film or electrode."]}, {"quantity": "the electron barrier at the top electrode, with the polarisation pointing away from it, in eV", "methods_and_checks": ["Each is a shorted, periodic stack at 0 K, relaxed in r²SCAN+rVV10 in VASP from one domain, with interfaces that the learned potential PET-MAD proposed. The other methods are single points on that structure. The electrodes are strained onto the film, by amounts and in cells that can differ between members. An alloy is one ordered arrangement. A stack with an electrode of pure Fe, Co or Ni has collinear spin, and any other has no spin, even if it's magnetic. A barrier is the distance from the Fermi level to the film's band edge, extrapolated to its outermost cations along the straight line of the electrostatic potential at its middle's atoms, whose slope is the field. In a polar (001) fluorite that line is fitted with a tail from each face, which falls to 31% a plane, so its field is the one that the middle would have without the faces' distortions. These ideal interfaces miss our marks against measured ones, which are rough, oxidised and full of defects. Our 52 barriers with HSE06's edges are a mean of 0.6 eV (28%) off, counting three that we couldn't calculate as wholly wrong, and their changes between electrodes 0.47 eV (94%), with 71% of signs right. In GaN the Fermi level always came out too near the valence band, by up to 1.2 eV. In our own tests, HSE06 in the whole stack differed from its edges alone by a mean of 0.15 eV, and by up to 0.7 (25%). An electrode twice as thick moved two stacks' barriers by up to 0.07 eV (3%), and Quantum ESPRESSO matched VASP's PBEsol barriers to a mean of 0.01 eV (under 1%). Faces of nearly the same energy can have very different barriers, and the search can miss a lower one. Between HfO₂, Hf₀.₅Zr₀.₅O₂ and ZrO₂ on one electrode, beyond the usual shift between those films, 30% of the barriers differed by over 0.25 eV (14% of their mean), and the worst by 2.5 eV, which can reverse the change on switching. So such a difference may come from the face that was found, and not from the film or electrode."]}, {"quantity": "the upward polarisation in the film's middle, as a share of the bulk's at the same strain, after relaxing from the upward state", "methods_and_checks": ["Each is a shorted, periodic stack at 0 K, relaxed in r²SCAN+rVV10 in VASP from one domain, with interfaces that the learned potential PET-MAD proposed. The other methods are single points on that structure. The electrodes are strained onto the film, by amounts and in cells that can differ between members. An alloy is one ordered arrangement. A stack with an electrode of pure Fe, Co or Ni has collinear spin, and any other has no spin, even if it's magnetic. The barriers' changes on switching also miss our mark. Eight are a mean of 0.7 eV (130%) from measured ones, which is worse than guessing no change. SrRuO₃'s screening length on BaTiO₃ is 2.1 and 3.4 times two measured ones. An electrode twice as thick moved two stacks' changes by 0.05 eV (14 and 10%). Faces of nearly the same energy can have very different barriers, and the search can miss a lower one. Between HfO₂, Hf₀.₅Zr₀.₅O₂ and ZrO₂ on one electrode, beyond the usual shift between those films, 30% of the barriers differed by over 0.25 eV (14% of their mean), and the worst by 2.5 eV, which can reverse the change on switching. So such a difference may come from the face that was found, and not from the film or electrode."], "members": [{"member": "AlN", "note": "Its cell has 8 Å², with an electrode strained by up to 4%. It has doubts on a distorted electrode and the k-mesh.", "r²SCAN+rVV10": 1.01}, {"member": "Al₀.₆₇Sc₀.₃₃N", "note": "Its cell has 28 Å², with an electrode strained by up to 6%.", "r²SCAN+rVV10": 1.0}, {"member": "Al₀.₈₆B₀.₁₄N", "note": "Its cell has 56 Å², with an electrode strained by up to 2%. It has doubts on a distorted electrode. ", "r²SCAN+rVV10": 1.0}, {"member": "GaN", "note": "Its cell has 9 Å², with an electrode strained by up to 7%. It has doubts on a distorted electrode and the k-mesh.", "r²SCAN+rVV10": 1.0}, {"member": "Ga₀.₆₇Sc₀.₃₃N", "note": "Its cell has 28 Å², with an electrode strained by up to 4%.", "r²SCAN+rVV10": 0.97}, {"member": "ZnO", "note": "Its cell has 63 Å², with an electrode strained by up to 5%. The film is reconstructed at the face that the polarisation points away from, which can move a barrier by several tenths of an eV. It has doubts on a distorted electrode and a band edge that may pin a lower method. ", "r²SCAN+rVV10": 0.99}, {"member": "Zn₀.₆₇Mg₀.₃₃O", "note": "Its cell has 27 Å², with an electrode strained by up to 6%. It has doubts on a distorted electrode and carriers that may spill into the film in r²SCAN+rVV10.", "r²SCAN+rVV10": 1.02}]}, {"quantity": "the top electrode's electron barrier with the polarisation pointing away from it, less that with it pointing towards it, in eV", "methods_and_checks": ["Each is a shorted, periodic stack at 0 K, relaxed in r²SCAN+rVV10 in VASP from one domain, with interfaces that the learned potential PET-MAD proposed. The other methods are single points on that structure. The electrodes are strained onto the film, by amounts and in cells that can differ between members. An alloy is one ordered arrangement. A stack with an electrode of pure Fe, Co or Ni has collinear spin, and any other has no spin, even if it's magnetic. A barrier is the distance from the Fermi level to the film's band edge, extrapolated to its outermost cations along the straight line of the electrostatic potential at its middle's atoms, whose slope is the field. In a polar (001) fluorite that line is fitted with a tail from each face, which falls to 31% a plane, so its field is the one that the middle would have without the faces' distortions. A cubic electrode on a perovskite starts from one registry in both polarities, and otherwise each polarity has its own lowest interfaces. A change in their bonding can outweigh the imperfect screening, and reverse the sign. The barriers' changes on switching also miss our mark. Eight are a mean of 0.7 eV (130%) from measured ones, which is worse than guessing no change. SrRuO₃'s screening length on BaTiO₃ is 2.1 and 3.4 times two measured ones. An electrode twice as thick moved two stacks' changes by 0.05 eV (14 and 10%). Faces of nearly the same energy can have very different barriers, and the search can miss a lower one. Between HfO₂, Hf₀.₅Zr₀.₅O₂ and ZrO₂ on one electrode, beyond the usual shift between those films, 30% of the barriers differed by over 0.25 eV (14% of their mean), and the worst by 2.5 eV, which can reverse the change on switching. So such a difference may come from the face that was found, and not from the film or electrode."]}, {"quantity": "the top electrode's effective screening length, in Å", "methods_and_checks": ["Each is a shorted, periodic stack at 0 K, relaxed in r²SCAN+rVV10 in VASP from one domain, with interfaces that the learned potential PET-MAD proposed. The other methods are single points on that structure. The electrodes are strained onto the film, by amounts and in cells that can differ between members. An alloy is one ordered arrangement. A stack with an electrode of pure Fe, Co or Ni has collinear spin, and any other has no spin, even if it's magnetic. A barrier is the distance from the Fermi level to the film's band edge, extrapolated to its outermost cations along the straight line of the electrostatic potential at its middle's atoms, whose slope is the field. In a polar (001) fluorite that line is fitted with a tail from each face, which falls to 31% a plane, so its field is the one that the middle would have without the faces' distortions. The effective screening length is ε₀ times the barrier's change on switching, over the displacement field's. A cubic electrode on a perovskite starts from one registry in both polarities, and otherwise each polarity has its own lowest interfaces. A change in their bonding can outweigh the imperfect screening, and reverse the sign. The barriers' changes on switching also miss our mark. Eight are a mean of 0.7 eV (130%) from measured ones, which is worse than guessing no change. SrRuO₃'s screening length on BaTiO₃ is 2.1 and 3.4 times two measured ones. An electrode twice as thick moved two stacks' changes by 0.05 eV (14 and 10%). Faces of nearly the same energy can have very different barriers, and the search can miss a lower one. Between HfO₂, Hf₀.₅Zr₀.₅O₂ and ZrO₂ on one electrode, beyond the usual shift between those films, 30% of the barriers differed by over 0.25 eV (14% of their mean), and the worst by 2.5 eV, which can reverse the change on switching. So such a difference may come from the face that was found, and not from the film or electrode."]}, {"quantity": "the field along the polarisation, in MV/cm", "methods_and_checks": ["Each is a shorted, periodic stack at 0 K, relaxed in r²SCAN+rVV10 in VASP from one domain, with interfaces that the learned potential PET-MAD proposed. The other methods are single points on that structure. The electrodes are strained onto the film, by amounts and in cells that can differ between members. An alloy is one ordered arrangement. A stack with an electrode of pure Fe, Co or Ni has collinear spin, and any other has no spin, even if it's magnetic. A barrier is the distance from the Fermi level to the film's band edge, extrapolated to its outermost cations along the straight line of the electrostatic potential at its middle's atoms, whose slope is the field. In a polar (001) fluorite that line is fitted with a tail from each face, which falls to 31% a plane, so its field is the one that the middle would have without the faces' distortions. A cubic electrode on a perovskite starts from one registry in both polarities, and otherwise each polarity has its own lowest interfaces. A change in their bonding can outweigh the imperfect screening, and reverse the sign. The barriers' changes on switching also miss our mark. Eight are a mean of 0.7 eV (130%) from measured ones, which is worse than guessing no change. SrRuO₃'s screening length on BaTiO₃ is 2.1 and 3.4 times two measured ones. An electrode twice as thick moved two stacks' changes by 0.05 eV (14 and 10%). Faces of nearly the same energy can have very different barriers, and the search can miss a lower one. Between HfO₂, Hf₀.₅Zr₀.₅O₂ and ZrO₂ on one electrode, beyond the usual shift between those films, 30% of the barriers differed by over 0.25 eV (14% of their mean), and the worst by 2.5 eV, which can reverse the change on switching. So such a difference may come from the face that was found, and not from the film or electrode."]}, {"quantity": "the electron barrier with the polarisation pointing away from the electrode, where HSE06 was also run in the whole stack, in eV", "methods_and_checks": ["Each is a shorted, periodic stack at 0 K, relaxed in r²SCAN+rVV10 in VASP from one domain, with interfaces that the learned potential PET-MAD proposed. The other methods are single points on that structure. The electrodes are strained onto the film, by amounts and in cells that can differ between members. An alloy is one ordered arrangement. A stack with an electrode of pure Fe, Co or Ni has collinear spin, and any other has no spin, even if it's magnetic. A barrier is the distance from the Fermi level to the film's band edge, extrapolated to its outermost cations along the straight line of the electrostatic potential at its middle's atoms, whose slope is the field. In a polar (001) fluorite that line is fitted with a tail from each face, which falls to 31% a plane, so its field is the one that the middle would have without the faces' distortions. The values with HSE06's edges are r²SCAN+rVV10's, moved by HSE06's shift of the edge in the film's bulk, so for one bulk their changes are r²SCAN+rVV10's own. These ideal interfaces miss our marks against measured ones, which are rough, oxidised and full of defects. Our 52 barriers with HSE06's edges are a mean of 0.6 eV (28%) off, counting three that we couldn't calculate as wholly wrong, and their changes between electrodes 0.47 eV (94%), with 71% of signs right. In GaN the Fermi level always came out too near the valence band, by up to 1.2 eV. In our own tests, HSE06 in the whole stack differed from its edges alone by a mean of 0.15 eV, and by up to 0.7 (25%). An electrode twice as thick moved two stacks' barriers by up to 0.07 eV (3%), and Quantum ESPRESSO matched VASP's PBEsol barriers to a mean of 0.01 eV (under 1%). Faces of nearly the same energy can have very different barriers, and the search can miss a lower one. Between HfO₂, Hf₀.₅Zr₀.₅O₂ and ZrO₂ on one electrode, beyond the usual shift between those films, 30% of the barriers differed by over 0.25 eV (14% of their mean), and the worst by 2.5 eV, which can reverse the change on switching. So such a difference may come from the face that was found, and not from the film or electrode."]}, {"quantity": "the electron barrier with the polarisation pointing towards the electrode, where HSE06 was also run in the whole stack, in eV", "methods_and_checks": ["Each is a shorted, periodic stack at 0 K, relaxed in r²SCAN+rVV10 in VASP from one domain, with interfaces that the learned potential PET-MAD proposed. The other methods are single points on that structure. The electrodes are strained onto the film, by amounts and in cells that can differ between members. An alloy is one ordered arrangement. A stack with an electrode of pure Fe, Co or Ni has collinear spin, and any other has no spin, even if it's magnetic. A barrier is the distance from the Fermi level to the film's band edge, extrapolated to its outermost cations along the straight line of the electrostatic potential at its middle's atoms, whose slope is the field. In a polar (001) fluorite that line is fitted with a tail from each face, which falls to 31% a plane, so its field is the one that the middle would have without the faces' distortions. The values with HSE06's edges are r²SCAN+rVV10's, moved by HSE06's shift of the edge in the film's bulk, so for one bulk their changes are r²SCAN+rVV10's own. These ideal interfaces miss our marks against measured ones, which are rough, oxidised and full of defects. Our 52 barriers with HSE06's edges are a mean of 0.6 eV (28%) off, counting three that we couldn't calculate as wholly wrong, and their changes between electrodes 0.47 eV (94%), with 71% of signs right. In GaN the Fermi level always came out too near the valence band, by up to 1.2 eV. In our own tests, HSE06 in the whole stack differed from its edges alone by a mean of 0.15 eV, and by up to 0.7 (25%). An electrode twice as thick moved two stacks' barriers by up to 0.07 eV (3%), and Quantum ESPRESSO matched VASP's PBEsol barriers to a mean of 0.01 eV (under 1%). Faces of nearly the same energy can have very different barriers, and the search can miss a lower one. Between HfO₂, Hf₀.₅Zr₀.₅O₂ and ZrO₂ on one electrode, beyond the usual shift between those films, 30% of the barriers differed by over 0.25 eV (14% of their mean), and the worst by 2.5 eV, which can reverse the change on switching. So such a difference may come from the face that was found, and not from the film or electrode."], "members": [{"member": "AlN", "note": "Its cell has 8 Å², with an electrode strained by up to 4%. It has doubts on a distorted electrode and the k-mesh.", "HSE06's edges on r²SCAN+rVV10's line-up": 3.23, "HSE06 in the whole stack": 3.23}, {"member": "Al₀.₆₇Sc₀.₃₃N", "note": "Its cell has 28 Å², with an electrode strained by up to 6%.", "HSE06's edges on r²SCAN+rVV10's line-up": 2.86, "HSE06 in the whole stack": 3.06}, {"member": "GaN", "note": "Its cell has 9 Å², with an electrode strained by up to 7%. It has doubts on a distorted electrode and the k-mesh.", "HSE06's edges on r²SCAN+rVV10's line-up": 1.35, "HSE06 in the whole stack": 1.3}], "agreement": {"margin": 0.05, "HSE06 in the whole stack against HSE06's edges on r²SCAN+rVV10's line-up": {"on_each_member's_sign": {"agree": 3, "disagree": 0}, "on_each_pair's_order": {"agree": 3, "disagree": 0}, "mean_difference": 0.05, "mean_absolute_difference_as_percent_of_the_mean_size": 3.4, "mean_absolute_difference_in_changes_between_members_as_percent_of_their_mean_size": 13.3}}}]}